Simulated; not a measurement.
{"formula": "YBiO3", "space_group": "Pnma", "property": "point defect", "of": {"defect": "Cl on O's site", "site": ["O", "8d", 0.1798, 0.567, 0.6638]}, "method": {"name": "r²SCAN supercell at one k-point, searched from several starting structures in PBEsol, corrected for its size, and set against HSE06's band edges", "program": "VASP 6.6.1, with our DFT code for the band edges and the permittivity, and pydefect 0.10.1 for the correction"}, "notes": ["The band edges are HSE06's, by our DFT code, 3.9 eV apart. Aligned by the mean electrostatic potential, HSE06's valence-band top lies 0.44 eV below r²SCAN's, and its conduction-band bottom 0.16 eV above r²SCAN's, whose gap is 3.34 eV with the supercell's settings. These values leave out spin–orbit coupling, which narrows the ground state's gap by 0.40 eV. Unless it is said below, a deep level stays put while those edges move, so its depth changes by that edge's shift.", "Only the nearest neighbours are listed, so longer bonds may be left out.", "The remaining notes are on the crystal's structure and ground state.", "With spin–orbit coupling a gap in r²SCAN is usually too narrow, so it needn't be nearer the real one than the gap without."], "caution": "Some of these results are doubtful; see the notes after them.", "values": {"stable_charges": null, "transition_levels": null, "formation_energy_with_fermi_level_at_valence_band_top_eV": null, "formation_energy_with_fermi_level_in_mid_gap_eV": null}, "structure": {"cell": {"a": 6.233, "b": 8.395, "c": 5.755}, "sites": [["Y", "4a", 0, 0, 0], ["Bi", "4c", 0.0302, 0.25, 0.4875], ["O", "4c", 0.4486, 0.25, 0.6484], ["O", "8d", 0.1798, 0.567, 0.6638]], "relaxed_in": "r²SCAN", "starting_structure": "a calculated one from the Alexandria database"}, "ground_state": {"method": "r²SCAN", "program": "our DFT code", "energy_above_hull_meV_per_atom": 53, "magnetic_order": "none"}, "notes_on_the_results": {"notes": ["Charges from +1 to −1 were calculated, in a supercell of 80 atoms whose images lie 11.5 Å apart. There, at one mean-value k-point, away from Γ, VASP relaxed 13 defect structures with PBEsol, and then, with r²SCAN, the best at each charge that the defect held. A relaxation stops, often at its first step in the second functional, once it is predicted to gain under 4 meV more in the first or 8 meV in the second, and that gain is counted. One that runs out of steps may have up to 50 meV left. The size correction (after Kumagai and Oba) uses a static permittivity of 22 to 39 by axis. Of two sites it is on the one that is lowest at a charge of +1, by 0.57 eV in PBEsol. Its other charges were started only there, and on another site its levels may differ.", "The defect's levels aren't settled, since at a charge of −1 the whole cell rearranged. Started from the same rearrangement, the perfect supercell gains nothing that matters in PBEsol, so the rearrangement is the defect's own, and reaches too far for this cell.", "The study goes on without counting those runs of the defect, so none of the numbers below is settled. As the Fermi level rises through the gap, the defect's charge goes from +1 to −1. (+1/−1) lies 2.83 eV above the valence-band top and 1.12 eV below the conduction-band bottom. It takes more than one electron at once (negative U), and there the charge 0 lies 0.29 eV higher. A missing state could only deepen the donor level.", "At a charge of +1, it has 2 Y at 2.61 to 2.65 Å, 3 Bi at 2.77 to 3.06 Å and 2 O at 3.15 Å, where O had 3 Bi at 2.20 to 3.02 Å, 2 Y at 2.28 to 2.31 Å and 2 O at 3.15 to 3.21 Å. At a charge of −1, it has 2 Y at 2.60 to 2.64 Å and 3 Bi at 2.82 to 3.09 Å, where O had 3 Bi at 2.20 to 3.02 Å and 2 Y at 2.28 to 2.31 Å, and one O atom has moved 1.2 Å off its site.", "Formation energy, not settled: 2.47 eV with the Fermi level in mid-gap (0.50 eV at the valence-band top and 2.21 eV at the conduction-band bottom), under the conditions of growth that favour the defect most, with chemical potentials, counted from the elements at 0 K, of −2.68 eV for Cl and −2.21 eV for O, in equilibrium with elemental Bi, solid Y₂O₃ from the Materials Project, solid Y₃Bi₅O₁₂ (structure by analogy) and solid YBi₂O₄Cl from the Materials Project. These energies put the crystal 53 meV per atom above its competing phases of other formulas, so it is taken as level with them, which narrows the chemical potentials' range or fixes them.", "At a charge of −1 the defect can capture a hole from the valence-band top, which frees 2.54 eV. Its luminescence isn't settled, since its levels aren't, so these numbers are only for information. The atoms then move, by 6.8 amu^½ Å in mass-weighted distance, and give 0.87 eV to phonons, so the emission peaks at 1.67 eV. Of that relaxation, 0.25 eV is the correction for the cell's size, mostly for the ions' polarisation beyond it. The motion and its forces are only those within the cell. By the forces that set off that motion, the phonons' mean energy is 43 meV, and so the Huang–Rhys factor is 20. That makes the band 0.46 eV wide at half its height in the cold, and 0.55 eV at 300 K. The two states' parabolas cross 0.80 eV up, which is the classical barrier to capture without light. Any error in HSE06's gap passes into these energies. This capture is at the level (0/−1), 2.54 eV above the valence-band top and 1.41 eV below the conduction-band bottom. That isn't among the levels above, since the state at a charge of 0 misses being stable by 0.29 eV where it comes nearest. In that state, with one unpaired electron and 60% of the atoms' spin on one Bi, it has 2 Y at 2.61 to 2.65 Å and 3 Bi at 2.80 to 3.06 Å, where O had 3 Bi at 2.20 to 3.02 Å and 2 Y at 2.28 to 2.31 Å.", "At a charge of −1 at least one starting structure didn't settle, or rearranged the whole cell, and is left out.", "These further numbers aren't settled. Another state at a charge of −1 isn't counted, since the whole cell rearranged. If it is counted, then by r²SCAN's own states, at +1, 0 and −1, (+1/−1) lies 1.26 eV below the conduction-band bottom.", "Another form of this crystal is 2 meV per atom lower, so this one may be unstable to a distortion that this supercell can't hold.", "The remaining notes are on the crystal's structure and ground state.", "Without spin–orbit coupling, a wide gap in r²SCAN of an oxide of Bi is typically within about 10% of the measured edge of absorption."], "on_the_method": {"known_error": "Twenty donors' levels were 0.15 eV from measured ones on average, but the seven deeper than 0.1 eV were 0.4 off and the worst 1.4; formation energies were 0.5 eV off for Schottky and Frenkel pairs, nearly all in halides, and a like calculation of neutral oxygen vacancies was 0.8 eV off."}}, "run_times": {"this_property": ["Our DFT code, r²SCAN single point (20 atoms, 36 k-points): 16 s on 4 vCPUs (Intel Xeon).", "Our DFT code, HSE06 single point with band energies (20 atoms, 24 k-points, bands at 3 k-points): 76 s on 16 vCPUs (AMD EPYC).", "Our DFT code, r²SCAN single point with band energies (20 atoms, 64 k-points, bands at 4 k-points): 13 s on 4 vCPUs (AMD EPYC).", "Our DFT code, r²SCAN DFPT Γ-point phonons, permittivity and Born charges with their ground state (20 atoms, 36 k-points, further k-points of its own for the field's response): 62 s on 16 vCPUs (AMD EPYC).", "pydefect, finite-size charge corrections, 14 runs: 2 to 3 s each on 4 vCPUs, summing to 33 s.", "Its runs, timed or not, include those on the perfect crystal, and any on an element, but not those behind its hull of competing phases."]}}